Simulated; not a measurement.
{"formula": "Sr2ZnAs2", "space_group": "Cmc2_1", "property": "effective masses", "method": {"name": "r²SCAN+rVV10 without spin–orbit coupling or phonons, as the bare bands' conductivity masses, averaged over each edge's carriers at 300 K", "program": "The DFT code and BoltzTraP2 26.3.1", "known_error": "In our tests against HSE06 with spin–orbit coupling, r²SCAN's mean masses were 8% off for the electrons of 12 semiconductors and 13% off for the holes of nine, which were mostly too light."}, "notes": ["A carrier's mass is the harmonic mean over directions.", "The distance to the next band is the least at one k-point, among the states within 0.1 eV of the edge."], "caution": "The crystal's structure or ground state is in some doubt; see the notes after the results.", "structure": {"cell": {"a": 4.323, "b": 16.443, "c": 7.539}, "sites": [["Sr", "4a", 0, 0.0326, 0], ["Sr", "4a", 0, 0.2065, 0.3288], ["Zn", "4a", 0, 0.4075, 0.1462], ["As", "4a", 0, 0.1659, 0.7259], ["As", "4a", 0, 0.4372, 0.7949]], "relaxed_in": "r²SCAN+rVV10", "starting_structure": "a calculated one from the Open Quantum Materials Database"}, "values": {"electron_mass_mₑ": 0.17, "electron_masses_by_direction_mₑ": {"along c": 0.15, "along b": 0.17, "along a": 0.19}, "electron_density_of_states_mass_mₑ": 0.16, "effective_density_of_conduction_states_at_300_K_per_cm3": 1.5e+18, "conduction_bottom_at": "Γ", "distance_to_the_next_conduction_band_eV": 0.8, "hole_mass_mₑ": 0.42, "hole_masses_by_direction_mₑ": {"along a": 0.19, "along b": 0.87, "along c": 1.2}, "hole_density_of_states_mass_mₑ": 0.53, "effective_density_of_valence_states_at_300_K_per_cm3": 9.8e+18, "valence_top_at": "Γ", "distance_to_the_next_valence_band_eV": 0.09}, "ground_state": {"method": "r²SCAN+rVV10", "program": "dft", "energy_above_hull_meV_per_atom": 5, "magnetic_order": "none"}, "notes_on_the_results": {"notes": ["The remaining notes are on the crystal's structure and ground state.", "The crystal lies 5 meV per atom above another structure of this formula, one built by analogy with a form of Ba₂ZnAs₂, in space group Ibam.", "At its size, the gap in r²SCAN+rVV10 is typically 20 to 40% too narrow, by our tests, and can be under half the real one."]}, "run_times": {"this_property": ["r²SCAN+rVV10 single point with band energies, 6 runs (10 atoms, 80 k-points): from 8 s (bands at 51 k-points) to 20 s (bands at 320 k-points) on 16 vCPUs (AMD EPYC), summing to 92 s.", "BoltzTraP2, band interpolation and Boltzmann transport (10 atoms, 4 bands, 498 irreducible k-points): 14 s on 4 vCPUs (AMD EPYC).", "Together these used 25 vCPU-minutes."]}}